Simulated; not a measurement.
{"formula": "CaAl2O4", "space_group": "P2_1/c", "property": "surface energy and band edges", "of": {"face": "(0 1 0)", "terminations": ["Ca, with CaO2 at 0.25 Å beneath it as cut", "O, with Al at 0.43 Å beneath it as cut"]}, "method": {"name": "r²SCAN on a slab", "program": "dft"}, "notes": ["The slab's two sides differ, so its energy and stress are their means, and any pair of numbers is in the order of the terminations.", "The slab is bare and stoichiometric. A learned potential (PET-OMat) chose its cut and starting positions, from which r²SCAN relaxed it, with its middle held.", "The remaining notes are on the crystal's structure and ground state.", "The measured crystal that matches it was made under high pressure, and may be only metastable at normal pressure.", "A real form can lie above another if it is made at high pressure or temperature. DFT can also misrank two forms, as r²SCAN puts rutile above anatase, and hcp Co above bcc.", "The gap in r²SCAN is typically 20 to 30% too narrow, by our tests."], "caution": "Some of these results are doubtful; see the notes after them.", "values": {"mean_surface_energy_J_per_m2": null, "ionisation_energy_eV": null, "electron_affinity_eV": null}, "structure": {"cell": {"a": 7.937, "b": 8.604, "c": 10.274, "beta": 94.99}, "sites": [["Ca", "4e", 0.0008, 0.2141, 0.128], ["Ca", "4e", 0.4653, 0.2413, 0.1461], ["Al", "4e", 0.1787, 0.5559, 0.1388], ["Al", "4e", 0.2255, 0.0591, 0.3682], ["Al", "4e", 0.2934, 0.6081, 0.6162], ["Al", "4e", 0.304, 0.0976, 0.8901], ["O", "4e", 0.0212, 0.5156, 0.8301], ["O", "4e", 0.151, 0.7424, 0.0726], ["O", "4e", 0.2147, 0.0654, 0.0393], ["O", "4e", 0.23, 0.2442, 0.2921], ["O", "4e", 0.2712, 0.0777, 0.5376], ["O", "4e", 0.2844, 0.5752, 0.2974], ["O", "4e", 0.3495, 0.5665, 0.7824], ["O", "4e", 0.4886, 0.6578, 0.5612]], "relaxed_in": "r²SCAN", "starting_structure": "a measured one from the Crystallography Open Database", "slab": {"atoms": 168, "thickness_A": 25.8, "surface_cell": {"a": 7.94, "b": 10.27, "gamma": 85.0}}}, "ground_state": {"method": "r²SCAN", "program": "dft", "energy_above_hull_meV_per_atom": 10, "magnetic_order": "none"}, "notes_on_the_results": {"notes": ["More than 3.5 Å below the face, neighbouring atoms move 0.9 Å against each other as the slab relaxes, so it may no longer be a piece of this crystal. So its figures are unreliable, and none is given as a value.", "The cut breaks 11.1 Ca–O (2.29 to 2.86 Å) and 4.9 Al–O (1.74 to 1.78 Å) bonds per nm², besides 1.2 Ca–O (3.00 Å) contacts, for the two new faces together.", "The remaining notes are on the crystal's structure and ground state.", "The crystal lies 10 meV per atom above another structure of this formula, one from the Materials Project in space group P2_1/m."], "on_the_method": {"known_error": "None applies, since it gives no value."}}, "run_times": {"this_property": ["The learned potential PET-OMat, first guess at the structure, which DFT may not use (56 atoms): 13 s on 4 vCPUs (AMD EPYC).", "The learned potential PET-OMat, screening and relaxations of candidate slabs, 4 runs: from 4.3 min (at most 128 atoms, 1 face) to 17 min (at most 200 atoms, 5 faces) on 16 vCPUs (AMD EPYC), summing to 41 min.", "r²SCAN relaxation in a fixed cell, 10 runs (cell with vacuum): from 30 s (56 atoms, 6 k-points, 7 steps) to 4.3 min (168 atoms, 6 k-points, 9 steps) on 16 vCPUs (AMD EPYC), summing to 17 min.", "r²SCAN single point, 15 runs: from 13 s (56 atoms, 18 k-points) to 1.8 min (168 atoms, 6 k-points, cell with vacuum) on 16 vCPUs (AMD EPYC), summing to 11 min.", "r²SCAN single point (56 atoms, 4 k-points, cell with vacuum): 56 s on 4 vCPUs (AMD EPYC).", "r²SCAN single point with band energies, 6 runs: from 17 s (56 atoms, 12 k-points, bands at 1 k-point) to 5.6 min (168 atoms, 6 k-points, bands at 17 k-points, cell with vacuum) on 16 vCPUs (AMD EPYC), summing to 17 min.", "r²SCAN single point with band energies (56 atoms, 8 k-points, bands at 1 k-point): 33 s on 4 vCPUs (AMD EPYC).", "HSE06 single point with band energies (56 atoms, 8 k-points, bands at 2 k-points): 46 s on 16 vCPUs (AMD EPYC).", "HSE06 single point, 2 runs (56 atoms, 4 k-points, cell with vacuum): 9.9 to 13 min each on 16 vCPUs (AMD EPYC).", "Together these used 29 vCPU-hours.", "These runs were for 5 cuts of its faces together."]}}